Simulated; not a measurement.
{"formula": "MnPd2Zn", "space_group": "I4/mmm", "property": "altermagnetism and spin splitting", "method": {"name": "r²SCAN", "program": "dft", "known_error": "Its classing of a given order agreed with a second analysis for all 137 antiferromagnets in our tests, so it is as sure as the calculated order and structure."}, "notes": ["The remaining notes are on the crystal's structure and ground state.", "r²SCAN can give a metal moments that are too large, or that the real one lacks, and can choose the wrong order."], "values": {"is_altermagnet": false, "largest_spin_moment_within_a_sphere_μB": 4.1}, "structure": {"cell": {"a": 4.063, "c": 6.955}, "sites": [["Mn", "2a", 0, 0, 0], ["Pd", "4d", 0, 0.5, 0.25], ["Zn", "2b", 0, 0, 0.5]], "relaxed_in": "r²SCAN", "starting_structure": "a calculated one from the Open Quantum Materials Database"}, "ground_state": {"method": "r²SCAN", "program": "dft", "energy_above_hull_meV_per_atom": 4, "magnetic_order": "antiferromagnetic"}, "notes_on_the_results": {"notes": ["In the calculated order, spins are parallel out to 4.06 Å, and opposed in all of the Mn–Mn pairs at 4.51 Å and in none at 5.75 Å. The real crystal's pattern can be another.", "It isn't an altermagnet, since a translation takes one spin's atoms to the other's, which makes the two spins' bands the same at every k-point. None of the orders that were searched is one."]}}